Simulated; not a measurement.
{"formula": "SrCaAl4O8", "space_group": "Imm2", "property": "Pockels effect", "method": {"name": "r²SCAN perturbation theory for χ⁽²⁾, the Raman tensors, the Born charges and the vibrations at Γ, in a clamped cell at 0 K and at low optical frequency", "program": "The DFT code for χ⁽²⁾, the Raman tensors and the refractive indices for the vibrations, the Born charges and the clamped permittivity for the crystal's structure, with our own scripts for combining those by Veithen, Gonze and Ghosez's formula", "known_error": "In our tests on ten bulk crystals with gaps over 1.5 eV in r²SCAN, a main entry was typically 16% from the measured one and 0.6 to 1.3 times it, but three or four times off against films of AlN and GaN, and other entries were rougher."}, "notes": ["r is in Voigt's notation, with x, y and z along a, b and c. Symmetry gives the entries that aren't listed, and all change sign in the inverted crystal.", "Each largest value is over all polarisations of the light and directions of the field. The field's sense, which isn't given, is the one that makes r positive, and its parts' signs follow that.", "A field E changes the refractive index n by −n³rE/2.", "The remaining notes are on the crystal's structure and ground state.", "The gap in r²SCAN is typically 20 to 30% too narrow, by our tests."], "structure": {"cell": {"a": 7.99, "b": 8.928, "c": 4.985}, "sites": [["Sr", "2a", 0, 0, 0], ["Ca", "2b", 0, 0.5, 0.4485], ["Al", "8e", 0.2084, 0.3336, 0.9738], ["O", "4c", 0.1969, 0, 0.5865], ["O", "4d", 0, 0.3309, 0.0776], ["O", "8e", 0.2127, 0.3308, 0.6204]], "relaxed_in": "r²SCAN", "starting_structure": "a calculated one, made by putting other elements into a structure from the Materials Project or the Crystallography Open Database and relaxing it with the learned potential PET-OMat"}, "values": {"largest_r_pm_per_V": 1.19, "largest_n3r_pm_per_V": 5.71, "largest_n3r_over_the_permittivity_along_the_field_pm_per_V": 0.54, "of_the_largest_r": {"light_polarised": "at θ = 45° from z and φ = 0° from x", "field": "at θ = 56° from z and φ = 0° from x", "electrons_part_pm_per_V": 0.19, "ions_part_pm_per_V": 1.0, "clamped_permittivity_along_the_field": 10.9, "vibrations_that_give_most": [{"frequency_cm-1": 107, "part_pm_per_V": 0.43, "kinetic_energy": "71% on Sr and 19% on O"}, {"frequency_cm-1": 160, "part_pm_per_V": 0.3, "kinetic_energy": "50% on Ca and 44% on O"}, {"frequency_cm-1": 472, "part_pm_per_V": -0.18, "kinetic_energy": "65% on O and 35% on Al"}]}, "of_the_largest_n3r_over_the_permittivity": {"light_polarised": "at θ = 45° from z and φ = 0° from x", "field": "at θ = 43° from z and φ = 0° from x", "refractive_index": 1.687, "r_pm_per_V": 1.16, "electrons_part_pm_per_V": 0.17, "ions_part_pm_per_V": 0.99, "clamped_permittivity_along_the_field": 10.4, "vibrations_that_give_most": [{"frequency_cm-1": 107, "part_pm_per_V": 0.35, "kinetic_energy": "71% on Sr and 19% on O"}, {"frequency_cm-1": 160, "part_pm_per_V": 0.24, "kinetic_energy": "50% on Ca and 44% on O"}]}, "r_pm_per_V": {"r51": -0.98, "r42": -0.7, "r13": -0.68, "r33": -0.66, "r23": -0.57}, "electrons_parts_pm_per_V": {"r51": -0.21, "r42": -0.23, "r13": -0.21, "r33": 0.14, "r23": -0.23}, "ions_parts_pm_per_V": {"r51": -0.78, "r42": -0.47, "r13": -0.46, "r33": -0.8, "r23": -0.34}, "refractive_indices_for_light_polarised": {"along a": 1.681, "along b": 1.699, "along c": 1.693}}, "ground_state": {"method": "r²SCAN", "program": "dft", "energy_above_hull_meV_per_atom": 7, "magnetic_order": "none"}, "notes_on_the_results": {"notes": ["The electrons' response keeps r²SCAN's own gap, which is about 5.0 eV on its k-mesh, though a mesh can miss the band edges. The cell is clamped, as above its acoustic resonances, so the part that a piezoelectric strain adds is left out.", "The product n³r is largest for about the same light and field as r.", "The structure was relaxed with older ones. The vibrations and the Born charges have the older ones too."]}, "run_times": {"this_property": ["r²SCAN DFPT Γ-point phonons, permittivity and Born charges with their ground state (14 atoms, 72 k-points, further k-points of its own for the field's response): 14 s on 16 vCPUs (AMD EPYC).", "r²SCAN DFPT Raman tensors and χ⁽²⁾ with their ground state (14 atoms, 24 k-points, further k-points of its own for the field's response): 80 s on 16 vCPUs (Intel Xeon).", "Together these used 25 vCPU-minutes."]}}